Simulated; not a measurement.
{"series": "acac* + CH3OH* → Hacac* + CH3O* (Hacac is acetylacetone (enol), C5H8O2) (acac is acetylacetonate, C5H7O2), on the clean faces of conductors", "what_changes": "the face", "about": "These values are gathered from the members' own records, and the series may have further members that aren't given here. A pair of members is compared in the methods that have both. The methods disagree on it if two put it in opposite orders, each by more than any stated margin, and it's otherwise too close to tell if one is within that margin. Signs are counted likewise. A percentage is null where the mean size is within the margin. Agreement between methods doesn't show that they're right.", "quantities": [{"quantity": "the reaction's energy, in eV", "methods_and_checks": ["Plane-wave PAW DFT. rev-vdW-DF2 made the structures and vibrations, from starts that learned potentials proposed, and r²SCAN+rVV10, optB88-vdW and RPBE are single points on those structures. optB88-vdW is close kin to rev-vdW-DF2, so their agreement shows little, and RPBE has no dispersion, so it binds large fragments too weakly. A star marks what is adsorbed. Each fragment is alone in its cell on a clean face, where a film that grows is crowded and rough. Energies are electronic, with no zero-point energy unless they say so. Against 9 binding energies of H, O and small molecules on Ru, Rh and Ir, derived from measurements, the mean absolute error was 0.33 eV (29% of the mean size) in rev-vdW-DF2, 0.49 (43%) in r²SCAN+rVV10, 0.33 (29%) in optB88-vdW and 0.29 (25%) in RPBE. In rev-vdW-DF2, all of them were too strong. RPBE's error is mostly that of NH₃ and two alkanes, which it binds too weakly or not at all. In rev-vdW-DF2, 7 differences between them of over 0.2 eV (0.61 on average) were 25% off, and 100% had the right sign. So rev-vdW-DF2 missed our pass mark (0.2 eV and 25%, with differences under 50% off and 85% right in sign). Trends between faces are barely tested. No measured case had a halogen, a precursor or a large ligand, or was on Mo or a compound."], "members": [{"member": "Co(0001)", "rev-vdW-DF2": -0.11, "r²SCAN+rVV10": -0.07, "optB88-vdW": -0.1, "RPBE": 0.08}, {"member": "Ir(100)", "rev-vdW-DF2": -0.35, "r²SCAN+rVV10": -0.42, "optB88-vdW": -0.33, "RPBE": -0.1}, {"member": "Ir(111)", "rev-vdW-DF2": 0.27, "r²SCAN+rVV10": 0.21, "optB88-vdW": 0.29, "RPBE": 0.51}, {"member": "Ir(211)", "rev-vdW-DF2": -0.17, "r²SCAN+rVV10": -0.21, "optB88-vdW": -0.17, "RPBE": -0.01}, {"member": "Mo(110)", "rev-vdW-DF2": -0.34, "r²SCAN+rVV10": -0.41, "optB88-vdW": -0.23, "RPBE": -0.03}, {"member": "Mo(111)", "rev-vdW-DF2": -0.02, "r²SCAN+rVV10": -0.08, "optB88-vdW": -0.06, "RPBE": 0.14}, {"member": "Mo(321)", "rev-vdW-DF2": -0.46, "r²SCAN+rVV10": -0.5, "optB88-vdW": -0.55, "RPBE": -0.68}, {"member": "Ni(111)", "rev-vdW-DF2": -0.12, "r²SCAN+rVV10": -0.11, "optB88-vdW": -0.12, "RPBE": -0.02}, {"member": "Pt(111)", "rev-vdW-DF2": 0.2, "r²SCAN+rVV10": 0.09, "optB88-vdW": 0.26, "RPBE": 0.55}, {"member": "Rh(100)", "rev-vdW-DF2": -0.39, "r²SCAN+rVV10": -0.46, "optB88-vdW": -0.37, "RPBE": -0.12}, {"member": "Rh(111)", "rev-vdW-DF2": -0.09, "r²SCAN+rVV10": -0.12, "optB88-vdW": -0.05, "RPBE": 0.11}, {"member": "Rh(211)", "rev-vdW-DF2": -0.26, "r²SCAN+rVV10": -0.26, "optB88-vdW": -0.23, "RPBE": -0.19}, {"member": "Ru(0001)", "rev-vdW-DF2": -0.11, "r²SCAN+rVV10": -0.1, "optB88-vdW": -0.09, "RPBE": 0.02}, {"member": "Ru(10-11)", "rev-vdW-DF2": -0.09, "r²SCAN+rVV10": -0.05, "optB88-vdW": -0.11, "RPBE": 0.03}, {"member": "Ru(10-15)", "rev-vdW-DF2": -0.21, "r²SCAN+rVV10": -0.23, "optB88-vdW": -0.21, "RPBE": -0.1}], "agreement": {"margin": 0.05, "all methods but RPBE": {"on_each_member's_sign": {"agree": 12, "disagree": 0, "too_close_to_tell": 3}, "on_each_pair's_order": {"agree": 79, "disagree": 1, "too_close_to_tell": 25}}, "all methods": {"on_each_member's_sign": {"agree": 7, "disagree": 3, "too_close_to_tell": 5}, "on_each_pair's_order": {"agree": 70, "disagree": 5, "too_close_to_tell": 30}}, "r²SCAN+rVV10 against rev-vdW-DF2": {"on_each_member's_sign": {"agree": 13, "disagree": 0, "too_close_to_tell": 2}, "on_each_pair's_order": {"agree": 82, "disagree": 0, "too_close_to_tell": 23}, "mean_difference": -0.0313, "mean_absolute_difference_as_percent_of_the_mean_size": 21.0, "mean_absolute_difference_in_changes_between_members_as_percent_of_their_mean_size": 22.4}, "optB88-vdW against rev-vdW-DF2": {"on_each_member's_sign": {"agree": 13, "disagree": 0, "too_close_to_tell": 2}, "on_each_pair's_order": {"agree": 82, "disagree": 0, "too_close_to_tell": 23}, "mean_difference": 0.012, "mean_absolute_difference_as_percent_of_the_mean_size": 15.0, "mean_absolute_difference_in_changes_between_members_as_percent_of_their_mean_size": 21.0}, "RPBE against rev-vdW-DF2": {"on_each_member's_sign": {"agree": 7, "disagree": 2, "too_close_to_tell": 6}, "on_each_pair's_order": {"agree": 76, "disagree": 4, "too_close_to_tell": 25}, "mean_difference": 0.163, "mean_absolute_difference_as_percent_of_the_mean_size": 90.3, "mean_absolute_difference_in_changes_between_members_as_percent_of_their_mean_size": 61.1}}}, {"quantity": "the barrier, as the rise from the reactants to the highest of them, the top and the products, in eV", "methods_and_checks": ["Plane-wave PAW DFT. rev-vdW-DF2 made the structures and vibrations, from starts that learned potentials proposed, and r²SCAN+rVV10, optB88-vdW and RPBE are single points on those structures. optB88-vdW is close kin to rev-vdW-DF2, so their agreement shows little, and RPBE has no dispersion, so it binds large fragments too weakly. A star marks what is adsorbed. Each fragment is alone in its cell on a clean face, where a film that grows is crowded and rough. Energies are electronic, with no zero-point energy unless they say so. Against 15 barriers of small molecules on Ru, Rh, Ir and NiAl, derived from measurements (three are those of functionals that match molecular beams, one of them RPBE), the mean absolute error was 0.41 eV (46% of the mean size) in rev-vdW-DF2, 0.50 (55%) in r²SCAN+rVV10, 0.35 (39%) in optB88-vdW and 0.16 (18%) in RPBE. On average rev-vdW-DF2 put the 7 from the gas 0.56 eV (77%) too low, the 5 splittings on the surface 0.29 eV (31%) too low and the 3 recombinations 0.28 eV (22%) too high. In rev-vdW-DF2, 29 differences between them of over 0.2 eV (0.87 on average) were 58% off, and 86% had the right sign. So rev-vdW-DF2 missed our pass mark (0.2 eV and 25%, with differences under 50% off and 85% right in sign). RPBE met it. Trends between faces are barely tested. No measured case had a halogen, a precursor or a large ligand, or was on Mo or a silicide."], "members": [{"member": "Co(0001)", "rev-vdW-DF2": 0.35, "r²SCAN+rVV10": 0.48, "optB88-vdW": 0.32, "RPBE": 0.65}, {"member": "Ir(100)", "r²SCAN+rVV10": 0.54, "RPBE": 0.89}, {"member": "Ir(111)", "note": "The minimum just after the top lies 0.20 eV below the products apart, so the way back from there is that much higher.", "rev-vdW-DF2": 0.27, "r²SCAN+rVV10": 0.21, "optB88-vdW": 0.29, "RPBE": 0.51}, {"member": "Ir(211)", "rev-vdW-DF2": 0.59, "r²SCAN+rVV10": 0.65, "optB88-vdW": 0.58, "RPBE": 0.67}, {"member": "Mo(110)", "note": "The minimum just before the top, with the reactants side by side, lies 0.12 eV below them apart, so the barrier from there is that much higher.", "rev-vdW-DF2": 0.16, "r²SCAN+rVV10": 0.16, "optB88-vdW": 0.17, "RPBE": 0.44}, {"member": "Mo(111)", "note": "On a rigid slab the saddle has no imaginary mode, so its lowest one is left out of the rates.", "rev-vdW-DF2": 0.1, "r²SCAN+rVV10": 0.13, "optB88-vdW": 0.05, "RPBE": 0.22}, {"member": "Mo(321)", "r²SCAN+rVV10": 0.46, "optB88-vdW": 0.38, "RPBE": 0.62}, {"member": "Ni(111)", "rev-vdW-DF2": 0.16, "r²SCAN+rVV10": 0.15, "optB88-vdW": 0.17, "RPBE": 0.44}, {"member": "Pt(111)", "rev-vdW-DF2": 0.2, "r²SCAN+rVV10": 0.24, "optB88-vdW": 0.26, "RPBE": 0.55}, {"member": "Rh(100)", "note": "The minimum just before the top, with the reactants side by side, lies 0.10 eV below them apart, so the barrier from there is that much higher.", "rev-vdW-DF2": 0.04, "r²SCAN+rVV10": 0.01, "optB88-vdW": 0.06, "RPBE": 0.51}, {"member": "Rh(111)", "note": "The minimum just before the top, with the reactants side by side, lies 0.21 eV below them apart, so the barrier from there is that much higher.", "rev-vdW-DF2": 0.21, "r²SCAN+rVV10": 0.2, "optB88-vdW": 0.22}, {"member": "Rh(211)", "rev-vdW-DF2": 0.34, "r²SCAN+rVV10": 0.33, "optB88-vdW": 0.33, "RPBE": 0.78}, {"member": "Ru(0001)", "rev-vdW-DF2": 0.16, "r²SCAN+rVV10": 0.16, "optB88-vdW": 0.13, "RPBE": 0.38}, {"member": "Ru(10-11)", "r²SCAN+rVV10": 0.58, "optB88-vdW": 0.41, "RPBE": 0.58}, {"member": "Ru(10-15)", "note": "The minimum just before the top, with the reactants side by side, lies 0.29 eV below them apart, so the barrier from there is that much higher.", "rev-vdW-DF2": 0.29, "r²SCAN+rVV10": 0.35, "optB88-vdW": 0.28, "RPBE": 0.42}]}]}